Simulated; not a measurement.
{"formula": "ScTiNi2Sn2", "space_group": "R3m", "property": "orbital make-up of the electronic states", "method": {"name": "r²SCAN, with Löwdin's projections of the states", "program": "our DFT code", "known_error": "In our tests on 61 crystals, our DFT code and VASP agreed within 0.05 eV on a centre and 1 point on a share nine times in ten, but another choice of orbitals often changes a share by 10 to 60% of itself, and typically moves a centre by 0.1 eV, or by 0.3 for an early metal's d and 0.7 for a metal's p."}, "notes": ["Our DFT code projects the states on free atoms' orbitals, made orthogonal by Löwdin's method, and our own script averages over energy, so counts and shares are approximate.", "A shell's centre is the mean energy of the middle 80% of its filled states, over all its element's atoms, and its marks are the means around their 10% and 90% points. Its count includes its share of the bonds, so a formally empty shell has one too.", "Energies are from the Fermi level, and states are counted down to −12 eV, or −17 for Sc 3d, Ti 3d, Sn 5s and Sn 5p. A shell may have gaps between its marks, so its centre is a mean and needn't be a level. Weight in a distant band can pull a mark far out, and the centre too.", "Densities of states are of both spins, and are converged to about 5%, except beside narrow peaks and in dips. Those at the Fermi level are averaged over about 0.1 eV, so beside a steep edge they take in its tail.", "The rest of the states lies in shells that aren't named, such as most elements' outer s, or in no orbital, as between the atoms. Most metals' empty p shells aren't projected on, so their neighbours' counts and shares take in part of that weight.", "The d shell of Sc is wide enough to take in part of the neighbours' states, so its weight in the filled states and at the Fermi level can be too high.", "These states are calculated without spin–orbit coupling, which would split Sn 5p."], "values": {"filled_shells": {"Sc 3d": {"electrons_per_atom": 1.8, "centre_eV": -1.68, "lower_mark_eV": -5.1, "upper_mark_eV": -0.2}, "Ti 3d": {"electrons_per_atom": 2.8, "centre_eV": -1.41, "lower_mark_eV": -4.0, "upper_mark_eV": -0.2}, "Ni 3d": {"electrons_per_atom": 8.9, "centre_eV": -1.82, "lower_mark_eV": -2.8, "upper_mark_eV": -0.9}, "Sn 5s": {"electrons_per_atom": 1.4, "centre_eV": -7.48, "lower_mark_eV": -8.7, "upper_mark_eV": -4.1}, "Sn 5p": {"electrons_per_atom": 3.2, "centre_eV": -2.37, "lower_mark_eV": -4.3, "upper_mark_eV": -0.4}}, "states_at_the_fermi_level_per_eV_per_atom": 0.55, "mean_states_per_eV_per_atom_in_ranges_from_the_fermi_level": {"−1.5 to 0 eV": 0.97, "−0.3 to 0 eV": 1.03, "0 to 0.3 eV": 0.4, "0 to 1.5 eV": 0.29}, "shares_at_the_fermi_level_percent": {"Ti 3d": 28, "Sc 3d": 24, "Sn 5p": 23, "Ni 3d": 19, "Sn 5s": 1, "the rest": 6}, "states_at_the_fermi_level_per_eV_per_atom_of_its_element": {"Sc 3d": 0.79, "Ti 3d": 0.93, "Ni 3d": 0.31, "Sn 5s": 0.009, "Sn 5p": 0.37}}, "structure": {"cell": {"a": 4.242, "c": 20.988}, "sites": [["Sc", "3a", 0, 0, 0], ["Ti", "3a", 0, 0, 0.4977], ["Ni", "3a", 0, 0, 0.1266], ["Ni", "3a", 0, 0, 0.6196], ["Sn", "3a", 0, 0, 0.2464], ["Sn", "3a", 0, 0, 0.7512]], "relaxed_in": "r²SCAN", "starting_structure": "a calculated one from the Materials Project"}, "ground_state": {"method": "r²SCAN", "program": "our DFT code", "energy_above_hull_meV_per_atom": 6, "magnetic_order": "none"}, "notes_on_the_results": {"notes": ["Within 1.5 eV of the Fermi level the density of states, per eV and atom and averaged over about 0.1 eV, is highest (2.35) at the lower end of that range. Unaveraged, it is under 0.002, as in a gap or a very light band, from about +0.53 to +0.88 eV."]}, "run_times": {"this_property": ["Our DFT code, r²SCAN single point with density of states (6 atoms, 10×10×10 k-mesh, 18×18×18 k-mesh for the density of states): 36 s on 16 vCPUs (AMD EPYC)."]}}